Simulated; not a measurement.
{"formula": "In2Ge2O7", "space_group": "C2/m", "property": "a calculation that gave no result", "of": {"calculation": "band gap's change with temperature"}, "method": {"name": "the non-adiabatic theory of Allen, Heine and Cardona, with r²SCAN's electrons and harmonic phonons from displaced atoms in a supercell", "program": "VASP 6.6.1, and our DFT code for the ground state and the response to a field"}, "notes": ["The remaining notes are on the crystal's structure and ground state.", "The gap in r²SCAN is typically 20 to 30% too narrow, by our tests."], "structure": {"cell": {"a": 6.7, "b": 8.825, "c": 4.944, "beta": 102.47}, "sites": [["In", "4g", 0, 0.3072, 0], ["Ge", "4i", 0.2338, 0, 0.407], ["O", "2c", 0, 0, 0.5], ["O", "4i", 0.4087, 0, 0.7269], ["O", "8j", 0.2399, 0.1654, 0.2116]], "relaxed_in": "r²SCAN", "starting_structure": "a measured one from the Crystallography Open Database"}, "ground_state": {"method": "r²SCAN", "program": "our DFT code", "energy_above_hull_meV_per_atom": 0, "magnetic_order": "none"}, "notes_on_the_results": {"notes": ["In r²SCAN it has an imaginary phonon, of 7i meV, away from Γ, so there are no harmonic vibrations to average over. So soft a mode depends on the functional and the meshes, and needn't mean that the crystal distorts."]}, "run_times": {"this_calculation": ["Our DFT code, r²SCAN single point (11 atoms, 96 k-points): 4 s on 4 vCPUs (AMD EPYC).", "Our DFT code, r²SCAN DFPT permittivity and Born charges with their ground state (11 atoms, 96 k-points, 192-point k-mesh for the field's response in a reduced basis): 66 s on 16 vCPUs (AMD EPYC).", "The learned potential PET-OMAD, relaxation, and quasi-harmonic phonons in supercells (11-atom unit cell): 1.8 min on 4 vCPUs (Intel Xeon).", "The learned potential PET-MAD, relaxation, and quasi-harmonic phonons in supercells (11-atom unit cell): 2.9 min on 4 vCPUs (Intel Xeon)."]}}